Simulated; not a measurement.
{"property": "core-level binding energies and their shifts (XPS)", "surface": "bare bixbyite Y₂O₃(111)", "species": "MeOH (methanol), after a reaction on the surface. It is split into CH3O (bonded to the surface's Y) and H (bonded to the surface's O). Within the adsorbate 1 O–H bond opened.", "structure_from": "r²SCAN+rVV10 in our DFT code relaxed it, after a search with a learned potential. That search was for the whole adsorbate and met this product on the way, so other products may lie lower, and the barrier to it wasn't calculated. In that functional it lies at -2.45 eV from the clean slab and the free adsorbate.", "series": ["Core levels of the products of the adsorption of water and the alcohols, ROH, on bare bixbyite Y₂O₃(111), changing the group R", "Core levels of the products of the adsorption of MeOH on bare oxides, changing the oxide", "Core levels of the products of the adsorption of MeOH on bixbyite Y₂O₃(111), changing how the surface is ended"], "slab": "The slab was cut from the bulk crystal, with 3 trilayers, of which the lowest is held. Its back is bare and relaxed. Here its cell has 73 O, 48 Y, C and 4 H in all, on 1.94 nm², which makes 0.52 of the added species per nm².", "definition": "A binding energy is the energy that takes one electron out of that atom's core shell, with the other electrons relaxed and the nuclei held, as in the main line of an X-ray photoelectron spectrum (XPS). It counts from the clean face's vacuum level, with the substrate's own lines held where they are on the clean face, as spectra are aligned in practice. A measured spectrum counts from the sample's Fermi level, and so lies several eV lower, so it's the distances between the lines here, the substrate's included, that compare with one. A shift is this line less the other, so that a positive one is a higher binding energy. Its initial-state part is the change in the depth of the shell's Kohn–Sham level without a hole, and its final-state part is the rest, which is negative where the hole is better screened. Satellites, multiplets and vibrations are left out.", "method": "Plane-wave PAW DFT in VASP 6.6.1, in r²SCAN, HSE06 and PBEsol, all on that one structure, with a cutoff of 450 eV, real-space projectors, Gaussian smearing of 0.05 eV, the Γ point, and the Coulomb kernel cut off across the vacuum. The PAW files are O, Y_sv, C and H. Each energy is the difference of two self-consistent total energies, with and without the hole (ΔSCF). The hole is spherical and has no spin, and the rest of the core is frozen. The runs have no spin. The electron leaves the slab. Our own classical correction turns the thin slab, with a hole in every cell, into a thick solid with one hole. It treats the hole as a charge in a layered dielectric (after Komsa and Pasquarello, Phys. Rev. Lett. 110, 095505, 2013), whose permittivity is the slab's own answer to a field in r²SCAN. With a hole the bands' fillings are held, with few or no empty bands, so VASP's warnings of too few bands and of their order are expected. The energy is minimised until a step gains under 3 meV, or for at most 16 steps (twice, if those still gain over 30), in PBEsol from the ground state's orbitals, and then in each other functional from the last one's. That aims at the state which grows out of the ground state, though where the hole pulls an empty level down, electrons can drift into it. Charges are Bader's, from critic2, and count the hole's own. They're only a rough guide to a shift, since a hole makes its atom's basin swell, and the border between two atoms of one element moves easily. So a species' gain of Bader electrons overstates what the hole draws from the slab, most of all where its atom is bonded to the surface. A bond here is a distance within about 0.4 Å of the sum of two covalent radii.", "scale": "The calculation gives only differences, so each functional is made to match one measured line of each element, which no shift depends on: O 1s at 539.9 eV in H2O gas (as given by Ozaki et al., 2016); C 1s at 290.84 eV in CH4 gas (as given by Wang and Chong, 2025); Y 3d5/2 at 155.8 eV from the Fermi level in yttrium (as given by the X-Ray Data Booklet), with HSE06 made to match r²SCAN on YCp3 gas instead. ", "known_errors": "Our lab check was on OH, water and small molecules on oxides, half of them on TiO₂. r²SCAN missed 14 measured shifts between two lines of one element in one sample by 0.30 eV on average, or 11% of their mean size (HSE06 by 0.31 eV and PBEsol by 0.29 eV), and by 1.1 at most, and had the right sign in 14 of the 14 of 0.2 eV or more. It missed 4 distances between lines of unlike elements by 0.34 eV on average, or 0.16% (HSE06 by 0.26 eV and PBEsol by 0.53 eV), and by 0.5 at most. That met our own marks. It had no case like this one, with such a species on this sort of substrate, so these values' errors may be larger. A transition metal's own line in a compound is less sure: r²SCAN missed 6 measured shifts of Ti, Cr, Fe and Co between gases by 0.45 eV on average, or 18% (HSE06 by 0.30 eV). The scale of Y is set in a metallic crystal, and carries over to other materials less well. On such scales r²SCAN's binding energies of gases were off from measurements by -0.1 to +0.1 eV for Sn, -1.2 to -0.3 eV for Ti, -1.1 to -0.3 eV for Cr, +0.3 to +0.4 eV for Fe and +0.2 to +0.9 eV for Co (at most 0.3%), and no other element was tested. A distance between such a line and another element's has that error too, and shifts between like compounds should be surer. On the molecules by which we chose the PAW files, r²SCAN's shifts differed on average from those of all-electron PySCF, whose whole core relaxes, by 0.03 eV for O (2%; 8 molecules; 0.05 eV in the final-state part alone), 0.05 eV for C (1%; 10 molecules; 0.03 eV in the final-state part alone) and 0.01 eV for Y (1%; 3 molecules; 0.03 eV in the final-state part alone). In tests on a few insulators and semiconductors, a line moved by 0.03 eV on average and 0.16 at most with the holes twice as far apart, at the same coverage (21 holes, in PBEsol); by 0.03 eV on average and 0.10 at most with a thicker slab (9 holes, in PBEsol); by 0.01 eV on average and 0.08 at most with a finer k-mesh (15 holes, in PBEsol); by 0.03 eV on average and 0.13 at most with a cutoff of 600 eV and exact projectors (9 holes, in r²SCAN). Between our thin slabs of one compound, the distance of the substrate's own lines from each other varies by up to about 0.4 eV (0.7 in SrTiO₃). No shift of a surface species from a free molecule was checked against measurements, and such a one also has the error of the face's vacuum level. The lines are for this coverage, and include the field of the species in the other cells. In three PBEsol tests outside metals, a quarter of the coverage moved a line by 0.14 to 0.37 eV, or 14 to 27% of the species' change to the vacuum level. A line also depends on its structure: bonds 0.02 Å shorter moved one molecule's Hf 4f by 0.22 eV.", "substrate": {"about": "Its own lines are of a hole on one atom near the clean slab's middle, which is only 4 Å under its outermost atoms, moved by their initial-state shifts to the mean of that element's atoms there.", "binding_energy_eV": {"Y 3d5/2": {"r²SCAN": 160.76, "HSE06": 160.86, "PBEsol": 160.67}, "O 1s": {"r²SCAN": 533.81, "HSE06": 533.75, "PBEsol": 534.05}}, "standard_deviation_of_those_atoms'_levels_in_r²SCAN_eV": {"Y": 0.09, "O": 0.18}, "electronic_permittivity_in_the_slab's_middle_in_r²SCAN": 3.9, "change_of_the_vacuum_level_from_the_clean_face's_in_r²SCAN_eV": -0.23}, "lines": [{"line": "O 1s", "atom": "O1", "which_is": "O in CH3O, bonded to C, and to 2 Y of the surface", "atoms_like_it_with_itself": 1, "bond_lengths_ang": {"C": [1.4], "surface Y": [2.39, 2.41]}, "height_over_the_clean_face's_outermost_heavy_atom_ang": 0.4, "binding_energy_eV": {"r²SCAN": 535.61, "HSE06": 535.56, "PBEsol": 535.73}, "shifts": [{"from": "the substrate's own line", "eV": {"r²SCAN": 1.8, "HSE06": 1.81, "PBEsol": 1.68}, "initial-state_part_in_r²SCAN_eV": 0.76, "final-state_part_in_r²SCAN_eV": 1.04}, {"from": "free MeOH's O bonded to H and C", "eV": {"r²SCAN": -3.49, "HSE06": -3.54, "PBEsol": -3.45}, "initial-state_part_in_r²SCAN_eV": -0.87, "final-state_part_in_r²SCAN_eV": -2.62}], "in_r²SCAN": {"bader_charge_without_and_with_the_hole_e": [-1.31, -0.75], "species'_gain_of_bader_electrons_with_the_hole": 0.2, "correction_for_the_hole's_images_already_included_eV": 1.76}}, {"line": "C 1s", "atom": "C2", "which_is": "C in CH3O, bonded to 3 H and O", "atoms_like_it_with_itself": 1, "bond_lengths_ang": {"H": [1.1, 1.11, 1.11], "O": [1.4]}, "height_over_the_clean_face's_outermost_heavy_atom_ang": 1.4, "binding_energy_eV": {"r²SCAN": 291.29, "HSE06": 291.32, "PBEsol": 291.2}, "shifts": [{"from": "free MeOH's C bonded to 3 H and O", "eV": {"r²SCAN": -1.21, "HSE06": -1.2, "PBEsol": -1.28}, "initial-state_part_in_r²SCAN_eV": 0.44, "final-state_part_in_r²SCAN_eV": -1.65}], "in_r²SCAN": {"bader_charge_without_and_with_the_hole_e": [0.57, -0.57], "species'_gain_of_bader_electrons_with_the_hole": 0.16, "correction_for_the_hole's_images_already_included_eV": 1.85}}, {"line": "Y 3d5/2", "atom": "Y3", "which_is": "surface Y bonded to 5 O, and to O of the species", "atoms_like_it_with_itself": 2, "bond_lengths_ang": {"O": [2.17, 2.22, 2.26, 2.3, 2.45], "species O": [2.39]}, "height_over_the_clean_face's_outermost_heavy_atom_ang": -0.8, "binding_energy_eV": {"r²SCAN": 161.05, "HSE06": 161.17, "PBEsol": 160.96}, "shifts": [{"from": "the substrate's own line", "eV": {"r²SCAN": 0.3, "HSE06": 0.31, "PBEsol": 0.28}, "initial-state_part_in_r²SCAN_eV": 0.13, "final-state_part_in_r²SCAN_eV": 0.17}], "in_r²SCAN": {"bader_charge_without_and_with_the_hole_e": [2.23, 2.55], "correction_for_the_hole's_images_already_included_eV": 1.62}}, {"line": "O 1s", "atom": "O4", "which_is": "surface O bonded to H and 3 Y", "atoms_like_it_with_itself": 1, "bond_lengths_ang": {"H": [0.96], "Y": [2.4, 2.42, 2.45]}, "height_over_the_clean_face's_outermost_heavy_atom_ang": 0.2, "binding_energy_eV": {"r²SCAN": 536.5, "HSE06": 536.46, "PBEsol": 536.53}, "shifts": [{"from": "the substrate's own line", "eV": {"r²SCAN": 2.69, "HSE06": 2.71, "PBEsol": 2.49}, "initial-state_part_in_r²SCAN_eV": 1.31, "final-state_part_in_r²SCAN_eV": 1.38}], "in_r²SCAN": {"bader_charge_without_and_with_the_hole_e": [-1.42, -0.86], "correction_for_the_hole's_images_already_included_eV": 1.71}}], "agreement_of_the_functionals": {"shifts_whose_sign_they_agree_on": 5, "shifts_whose_sign_they_disagree_on": 0, "their_mean_span": "0.11 eV, or 6% of the shifts' mean size"}, "clean_face's_top_atoms'_binding_energies_in_r²SCAN_eV": ["O bonded to 3 Y, 0.3 Å deep: 533.09", "Y bonded to 6 O, 1.0 Å deep: 160.40", "Y bonded to 5 O, 0.8 Å deep: 160.79", "O bonded to 4 Y, 1.6 Å deep: 533.54"], "structure": {"about": "In Å, with z along the outward normal. The atoms with lines are numbered, and the rest of the species and the slab's nearest atoms follow.", "cell_ang": [[14.966, 0.0, 0.0], [-7.483, 12.961, 0.0], [0.0, 0.0, 21.0]], "atoms": ["O1 0.00 0.00 0.00", "C2 -0.03 -0.95 1.03", "Y3 1.86 0.94 -1.17", "O4 3.71 -0.31 -0.16", "H -0.22 -0.51 2.01", "H -0.85 -1.69 0.88", "H 0.91 -1.52 1.11", "H 3.85 -0.46 0.78", "O 0.07 1.61 -2.18", "O 1.89 3.10 -0.67", "O 1.77 -1.07 -2.20", "O 3.70 1.62 -2.39", "Y 3.64 -2.28 -1.53", "Y -1.88 0.74 -1.31", "Y 5.56 0.82 -1.25", "Y 0.23 -2.59 -1.59", "O -1.70 -1.54 -1.88", "O 5.53 -1.21 -2.47", "O 2.07 -3.60 -0.86", "Y -0.10 3.79 -1.24", "Y 3.85 3.84 -1.41", "O 7.29 -0.28 -0.42"]}, "run_times": ["the ground state of a slab in VASP, in PBEsol and then r²SCAN and then HSE06, with its answer to a field (126 atoms): 5,989 s on 16 vCPUs (Intel Xeon).", "a core hole of a slab in VASP, in PBEsol and then r²SCAN and then HSE06, 4 runs (126 atoms): 2,554 to 4,530 s each on 16 vCPUs (AMD EPYC, Intel Xeon)."]}